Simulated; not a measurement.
{"material": "monolayer MoSSe (S side down) on V(100)", "family": "contacts to monolayer semiconductors", "design": {"channel": "S-down-MoSSe", "contact": "V", "face": "(100)"}, "system": "monolayer MoSSe (S side down) on V(100)", "channel": "MoSSe (S side down)", "contact": "V", "contact_structure": "bcc", "contact_face": "(100)", "method": "One unstrained sheet on a slab of the contact, relaxed in r²SCAN+rVV10 by our DFT code, with 0.1 eV of Gaussian smearing, from a structure that the learned potential PET-MAD had chosen and relaxed. The free sheet's HSE06 band edges, with spin–orbit shifts from r²SCAN in VASP, are placed by the electrostatic potential at the sheet's innermost atoms. The values are the cells' weighted mean.", "check_against_measurements": {"summary": "Against published spectra of 18 monolayers on clean conductors (such as those of Bruix et al.), hole barriers were 0.20 eV off (root mean square, and 0.64 at worst), and the change from one channel to another 0.13 eV off, while three monolayer transistors' electron barriers (Xing et al. and Liu et al.) were 0.16 to 0.63 eV under the calculated ones. The change from one contact to another is much less sure: in those spectra it was 0.23 eV off, no better than predicting no change (0.20), and in devices, mostly of thicker flakes that were calculated as one sheet, it was 0.34 eV off against 0.42, a gain that rests on one laboratory's series, with only 5 of 14 large calculated changes measured at half their size or more. One more measured contact gave no result, as its relaxation didn't settle. A later comparison, with one spectrum each of MoSSe, WSSe, PtTe₂, phosphorene, arsenene and PbI₂ (such as that of Sakano et al.), was worse: their hole barriers were 0.38 eV off (0.73 for phosphorene), and a change of channel 0.41 eV, against 0.73 for predicting none. Beyond those, only the dichalcogenides of Mo and W, PtSe₂, InSe and GaSe were compared. The other properties, the metallic compounds and most of the other contacts weren't.", "properties": {"electron barrier": {"bar": "missed, with an error of 0.23 eV in a change of contact in spectra, against 0.20 for predicting no change, though it met the bar in devices and, over all the spectra, for a change of channel", "least_change_taken_as_resolved": "0.45 eV"}, "hole barrier": {"bar": "missed, with an error of 0.23 eV in a change of contact in spectra, against 0.20 for predicting no change, though it met the bar in devices and, over all the spectra, for a change of channel", "least_change_taken_as_resolved": "0.45 eV"}}, "failed": {"a barrier's change between two contacts, against spectra": "an error in a change of 0.23 eV, against a bar of 0.40 and 0.20 for predicting no change, though it beat that against devices"}}, "limits": "This is an ideal, clean and static contact to an undoped sheet, unlike a metal that is evaporated straight onto one. The free sheet's edges are moved rigidly, which leaves out the contact's screening of the gap and the mixing of their states. Barriers read from transistors can be far lower. Only pure Fe, Co and Ni have spin, and no charge density wave is looked for, though a contact's free top layer can relax into one. The sheet can shift one thin slab's work function by up to about 0.3 eV.", "notes": ["its edges are moved with the potential at its middle, so once carriers enter a band that lies on one side, the barriers can be off by about 0.3 eV"], "caution": "Some of these results are doubtful; see the notes after them.", "definitions": "The electron barrier is the sheet's conduction edge less the Fermi level, and the hole barrier the Fermi level less its valence edge. The spacing is between the two facing planes of atoms. The work of separation parts the two without letting either relax.", "free_sheet": {"structure": "Janus 2H", "lattice_A": [3.237, 3.237], "ionisation_energy_eV": 6.376, "electron_affinity_eV": 4.429}, "values": {"electron_barrier_eV": 1.236, "hole_barrier_eV": 0.711, "work_function_of_slab_underside_eV": 3.794, "vacuum_level_change_on_adding_sheet_eV": 0.887, "rigid_work_of_separation_J_per_m2": 5.053, "spacing_between_outer_planes_A": 1.481}, "cells": [{"contact_thickness": "6 planes", "contact_strains": [0.0322, -0.0068], "area_A2": 136.09, "weight": 0.5, "values": {"electron_barrier_eV": 1.255, "hole_barrier_eV": 0.693, "work_function_of_slab_underside_eV": 3.796, "vacuum_level_change_on_adding_sheet_eV": 0.888, "rigid_work_of_separation_J_per_m2": 4.76, "spacing_between_outer_planes_A": 1.55}, "largest_force_eV_per_A": 0.021, "structure_from_learned_potential": {"cell_A": [[-9.71, 0.0, 0.0], [4.855, -14.015, 0.0], [0.0, 0.0, 26.793]], "symbols": ["Mo", "S", "Se", "Mo", "S", "Se", "Mo", "S", "Se", "Mo", "S", "Se", "Mo", "S", "Se", "Mo", "S", "Se", "Mo", "S", "Se", "Mo", "S", "Se", "Mo", "S", "Se", "Mo", "S", "Se", "Mo", "S", "Se", "Mo", "S", "Se", "Mo", "S", "Se", "Mo", "S", "Se", "Mo", "S", "Se", "V", "V", "V", "V", "V", "V", "V", "V", "V", "V", "V", "V", "V", "V", "V", "V", "V", "V", "V", "V", "V", "V", "V", "V", "V", "V", "V", "V", "V", "V", "V", "V", "V", "V", "V", "V", "V", "V", "V", "V", "V", "V", "V", "V", "V", "V", "V", "V", "V", "V", "V", "V", "V", "V", "V", "V", "V", "V", "V", "V", "V", "V", "V", "V", "V", "V", "V", "V", "V", "V", "V", "V", "V", "V", "V", "V", "V", "V", "V", "V", "V", "V", "V", "V", "V", "V", "V", "V", "V", "V"], "positions_A": [[-2.084, -12.826, 17.734], [-1.907, -10.978, 16.052], [-2.03, -11.099, 19.514], [-3.624, -10.132, 17.853], [-3.678, -8.189, 16.433], [-3.801, -8.294, 19.576], [-5.49, -7.321, 17.88], [-5.798, -5.566, 16.16], [-5.442, -5.358, 19.394], [-7.14, -4.501, 17.762], [-7.121, -2.71, 16.061], [-7.012, -2.536, 19.298], [1.023, -13.086, 17.315], [1.117, -10.839, 16.23], [1.187, -11.322, 19.24], [-0.501, -10.043, 17.85], [-0.474, -7.913, 16.276], [-0.449, -8.413, 19.793], [-1.963, -7.496, 18.059], [-2.786, -5.689, 15.256], [-2.259, -5.39, 19.282], [-3.956, -4.595, 17.51], [-3.962, -2.837, 15.352], [-3.812, -2.705, 19.1], [-5.423, -1.73, 17.508], [-5.045, 0.074, 15.328], [-5.266, 0.092, 19.17], [4.58, -12.807, 17.546], [4.507, -10.816, 16.22], [4.411, -11.158, 19.43], [2.823, -10.057, 17.827], [2.617, -8.172, 16.37], [2.766, -8.326, 19.664], [1.035, -7.443, 18.035], [0.26, -4.734, 15.23], [0.937, -5.391, 19.412], [-0.584, -5.179, 17.445], [-0.837, -1.816, 15.263], [-0.628, -2.87, 18.542], [-2.507, -2.072, 17.069], [-1.875, 1.02, 15.197], [-2.076, -0.119, 18.676], [1.224, -1.52, 17.551], [1.367, 0.309, 16.051], [1.124, 0.175, 19.369], [-5.797, -1.879, 14.312], [-2.923, -0.889, 14.391], [0.032, 0.079, 14.211], [-4.693, -4.754, 14.283], [-1.829, -3.744, 14.392], [1.08, -2.768, 14.273], [-3.78, -7.513, 14.172], [-0.852, -6.619, 14.346], [2.201, -5.666, 14.343], [-3.303, -10.088, 14.49], [-0.243, -9.587, 14.579], [2.876, -8.403, 14.072], [-2.005, -12.834, 14.434], [0.992, -12.123, 14.298], [3.854, -11.15, 14.031], [-4.891, 0.04, 12.823], [2.898, -13.08, 12.73], [-3.884, -12.092, 12.814], [-3.855, -2.795, 12.833], [-0.949, -1.87, 12.794], [-7.746, -0.91, 12.818], [-2.839, -5.619, 12.771], [0.066, -4.697, 12.798], [-6.745, -3.774, 12.831], [-1.936, -8.449, 12.88], [0.982, -7.506, 12.85], [-5.8, -6.559, 12.796], [-1.035, -11.175, 12.857], [1.869, -10.254, 12.815], [-4.878, -9.307, 12.741], [0.971, -12.146, 11.366], [3.884, -11.212, 11.366], [-2.913, -10.278, 11.366], [-2.913, -0.934, 11.366], [0.0, 0.0, 11.366], [-1.942, -13.081, 11.366], [-1.942, -3.737, 11.366], [0.971, -2.803, 11.366], [-5.826, -1.869, 11.366], [-0.971, -6.54, 11.366], [1.942, -5.606, 11.366], [-4.855, -4.672, 11.366], [0.0, -9.343, 11.366], [2.913, -8.409, 11.366], [-3.884, -7.475, 11.366], [1.942, -10.278, 9.808], [-4.855, -9.343, 9.808], [-1.942, -8.409, 9.808], [2.913, -13.081, 9.808], [-3.884, -12.146, 9.808], [-0.971, -11.212, 9.808], [-0.971, -1.869, 9.808], [-7.768, -0.934, 9.808], [-4.855, 0.0, 9.808], [0.0, -4.672, 9.808], [-6.797, -3.737, 9.808], [-3.884, -2.803, 9.808], [0.971, -7.475, 9.808], [-5.826, -6.54, 9.808], [-2.913, -5.606, 9.808], [2.913, -8.409, 8.318], [-3.884, -7.475, 8.318], [-0.971, -6.54, 8.318], [3.884, -11.212, 8.318], [-2.913, -10.278, 8.318], [0.0, -9.343, 8.318], [0.0, 0.0, 8.318], [-1.942, -13.081, 8.318], [0.971, -12.146, 8.318], [0.971, -2.803, 8.318], [-5.826, -1.869, 8.318], [-2.913, -0.934, 8.318], [1.942, -5.606, 8.318], [-4.855, -4.672, 8.318], [-1.942, -3.737, 8.318], [-5.826, -6.54, 7.0], [-2.913, -5.606, 7.0], [0.0, -4.672, 7.0], [-4.855, -9.343, 7.0], [-1.942, -8.409, 7.0], [0.971, -7.475, 7.0], [-3.884, -12.146, 7.0], [-0.971, -11.212, 7.0], [1.942, -10.278, 7.0], [-7.768, -0.934, 7.0], [-4.855, 0.0, 7.0], [2.913, -13.081, 7.0], [-6.797, -3.737, 7.0], [-3.884, -2.803, 7.0], [-0.971, -1.869, 7.0]]}, "structure_after_dft": {"cell_A": [[-9.71, 0.0, 0.0], [4.855, -14.015, 0.0], [0.0, 0.0, 26.793]], "symbols": ["Mo", "S", "Se", "Mo", "S", "Se", "Mo", "S", "Se", "Mo", "S", "Se", "Mo", "S", "Se", "Mo", "S", "Se", "Mo", "S", "Se", "Mo", "S", "Se", "Mo", "S", "Se", "Mo", "S", "Se", "Mo", "S", "Se", "Mo", "S", "Se", "Mo", "S", "Se", "Mo", "S", "Se", "Mo", "S", "Se", "V", "V", "V", "V", "V", "V", "V", "V", "V", "V", "V", "V", "V", "V", "V", "V", "V", "V", "V", "V", "V", "V", "V", "V", "V", "V", "V", "V", "V", "V", "V", "V", "V", "V", "V", "V", "V", "V", "V", "V", "V", "V", "V", "V", "V", "V", "V", "V", "V", "V", "V", "V", "V", "V", "V", "V", "V", "V", "V", "V", "V", "V", "V", "V", "V", "V", "V", "V", "V", "V", "V", "V", "V", "V", "V", "V", "V", "V", "V", "V", "V", "V", "V", "V", "V", "V", "V", "V", "V", "V"], "positions_A": [[-2.055, -13.019, 17.738], [-2.014, -11.099, 16.235], [-2.077, -11.285, 19.552], [-3.678, -10.249, 17.892], [-3.589, -8.358, 16.419], [-3.789, -8.372, 19.59], [-5.409, -7.45, 17.787], [-5.812, -5.695, 16.096], [-5.396, -5.48, 19.29], [-7.127, -4.594, 17.705], [-7.135, -2.792, 15.991], [-6.985, -2.68, 19.279], [0.988, -13.173, 17.362], [1.023, -10.933, 16.251], [1.157, -11.469, 19.338], [-0.504, -10.226, 17.922], [-0.457, -7.79, 16.211], [-0.477, -8.545, 19.815], [-1.936, -7.648, 18.028], [-2.819, -5.772, 15.219], [-2.211, -5.466, 19.087], [-4.017, -4.665, 17.356], [-3.957, -2.862, 15.295], [-3.794, -2.814, 19.005], [-5.462, -1.788, 17.501], [-5.05, 0.07, 15.307], [-5.248, -0.053, 19.22], [4.541, -12.917, 17.552], [4.468, -10.935, 16.294], [4.357, -11.298, 19.467], [2.757, -10.249, 17.832], [2.587, -8.337, 16.424], [2.801, -8.434, 19.607], [0.982, -7.594, 18.058], [0.234, -4.708, 15.154], [0.978, -5.512, 19.406], [-0.419, -5.368, 17.351], [-0.9, -1.825, 15.219], [-0.612, -2.998, 18.367], [-2.555, -2.057, 17.007], [-1.89, 1.025, 15.132], [-2.093, -0.236, 18.712], [1.265, -1.637, 17.546], [1.355, 0.198, 16.067], [1.108, 0.039, 19.351], [-5.801, -1.887, 14.324], [-2.924, -0.908, 14.345], [0.05, 0.082, 14.193], [-4.721, -4.796, 14.255], [-1.861, -3.758, 14.373], [1.04, -2.723, 14.219], [-3.836, -7.601, 14.193], [-0.85, -6.602, 14.241], [2.191, -5.594, 14.256], [-3.109, -10.156, 14.404], [-0.063, -9.421, 14.438], [2.883, -8.406, 14.069], [-2.029, -12.865, 14.44], [0.99, -12.131, 14.272], [3.931, -11.127, 14.043], [-4.891, 0.039, 12.8], [2.91, -13.055, 12.695], [-3.873, -12.104, 12.802], [-3.861, -2.813, 12.798], [-0.966, -1.867, 12.753], [-7.75, -0.905, 12.799], [-2.867, -5.64, 12.752], [0.052, -4.685, 12.733], [-6.756, -3.763, 12.79], [-1.908, -8.453, 12.828], [0.983, -7.501, 12.81], [-5.818, -6.568, 12.763], [-0.995, -11.152, 12.833], [1.892, -10.254, 12.794], [-4.866, -9.318, 12.742], [0.971, -12.146, 11.352], [3.884, -11.212, 11.352], [-2.913, -10.278, 11.352], [-2.913, -0.934, 11.352], [0.0, 0.0, 11.352], [-1.942, -13.081, 11.352], [-1.942, -3.737, 11.352], [0.971, -2.803, 11.352], [-5.826, -1.869, 11.352], [-0.971, -6.54, 11.352], [1.942, -5.606, 11.352], [-4.855, -4.672, 11.352], [0.0, -9.343, 11.352], [2.913, -8.409, 11.352], [-3.884, -7.475, 11.352], [1.942, -10.278, 9.83], [-4.855, -9.343, 9.83], [-1.942, -8.409, 9.83], [2.913, -13.081, 9.83], [-3.884, -12.146, 9.83], [-0.971, -11.212, 9.83], [-0.971, -1.869, 9.83], [-7.768, -0.934, 9.83], [-4.855, 0.0, 9.83], [0.0, -4.672, 9.83], [-6.797, -3.737, 9.83], [-3.884, -2.803, 9.83], [0.971, -7.475, 9.83], [-5.826, -6.54, 9.83], [-2.913, -5.606, 9.83], [2.913, -8.409, 8.356], [-3.884, -7.475, 8.356], [-0.971, -6.54, 8.356], [3.884, -11.212, 8.356], [-2.913, -10.278, 8.356], [0.0, -9.343, 8.356], [0.0, 0.0, 8.356], [-1.942, -13.081, 8.356], [0.971, -12.146, 8.356], [0.971, -2.803, 8.356], [-5.826, -1.869, 8.356], [-2.913, -0.934, 8.356], [1.942, -5.606, 8.356], [-4.855, -4.672, 8.356], [-1.942, -3.737, 8.356], [-5.826, -6.54, 7.085], [-2.913, -5.606, 7.085], [0.0, -4.672, 7.085], [-4.855, -9.343, 7.085], [-1.942, -8.409, 7.085], [0.971, -7.475, 7.085], [-3.884, -12.146, 7.085], [-0.971, -11.212, 7.085], [1.942, -10.278, 7.085], [-7.768, -0.934, 7.085], [-4.855, 0.0, 7.085], [2.913, -13.081, 7.085], [-6.797, -3.737, 7.085], [-3.884, -2.803, 7.085], [-0.971, -1.869, 7.085]]}}, {"contact_thickness": "7 planes", "contact_strains": [0.0322, -0.0068], "area_A2": 136.09, "weight": 0.5, "values": {"electron_barrier_eV": 1.218, "hole_barrier_eV": 0.729, "work_function_of_slab_underside_eV": 3.793, "vacuum_level_change_on_adding_sheet_eV": 0.886, "rigid_work_of_separation_J_per_m2": 5.346, "spacing_between_outer_planes_A": 1.413}, "largest_force_eV_per_A": 0.02, "structure_from_learned_potential": {"cell_A": [[-9.71, 0.0, 0.0], [4.855, -14.015, 0.0], [0.0, 0.0, 28.046]], "symbols": ["Mo", "S", "Se", "Mo", "S", "Se", "Mo", "S", "Se", "Mo", "S", "Se", "Mo", "S", "Se", "Mo", "S", "Se", "Mo", "S", "Se", "Mo", "S", "Se", "Mo", "S", "Se", "Mo", "S", "Se", "Mo", "S", "Se", "Mo", "S", "Se", "Mo", "S", "Se", "Mo", "S", "Se", "Mo", "S", "Se", "V", "V", "V", "V", "V", "V", "V", "V", "V", "V", "V", "V", "V", "V", "V", "V", "V", "V", "V", "V", "V", "V", "V", "V", "V", "V", "V", "V", "V", "V", "V", "V", "V", "V", "V", "V", "V", "V", "V", "V", "V", "V", "V", "V", "V", "V", "V", "V", "V", "V", "V", "V", "V", "V", "V", "V", "V", "V", "V", "V", "V", "V", "V", "V", "V", "V", "V", "V", "V", "V", "V", "V", "V", "V", "V", "V", "V", "V", "V", "V", "V", "V", "V", "V", "V", "V", "V", "V", "V", "V", "V", "V", "V", "V", "V", "V", "V", "V", "V", "V", "V", "V", "V", "V", "V"], "positions_A": [[-10.211, -11.875, 19.351], [-10.552, -10.097, 17.706], [-10.186, -9.904, 20.875], [-11.954, -9.071, 19.276], [-11.967, -7.361, 17.566], [-11.838, -7.046, 20.72], [-13.507, -6.312, 19.005], [-13.208, -4.34, 17.576], [-13.358, -4.359, 20.63], [-14.871, -3.298, 18.963], [-14.817, -1.368, 17.61], [-15.048, -1.72, 20.916], [-6.911, -11.892, 19.352], [-7.638, -10.384, 16.693], [-7.017, -9.917, 20.807], [-8.627, -9.138, 19.018], [-8.725, -7.483, 16.955], [-8.656, -7.207, 20.577], [-10.236, -6.271, 18.906], [-9.868, -4.616, 16.842], [-10.128, -4.372, 20.515], [-11.689, -3.197, 19.028], [-11.271, -1.687, 16.932], [-11.738, -1.59, 20.901], [-13.412, -0.64, 19.35], [-13.377, 1.192, 17.827], [-13.408, 1.221, 21.046], [-3.706, -11.818, 19.4], [-4.641, -9.456, 16.835], [-3.796, -9.927, 21.018], [-5.31, -9.139, 19.2], [-5.614, -6.487, 16.759], [-5.449, -7.165, 20.648], [-7.045, -6.816, 18.709], [-6.732, -3.662, 16.735], [-6.988, -4.582, 20.075], [-8.695, -3.346, 18.76], [-8.433, -1.24, 17.495], [-8.535, -1.7, 20.66], [-10.23, -0.637, 19.141], [-10.136, 1.442, 17.751], [-10.17, 1.123, 20.983], [-6.817, -0.591, 19.213], [-6.983, 1.377, 17.801], [-6.937, 1.165, 21.029], [-5.888, -1.828, 15.505], [-3.337, -0.718, 15.963], [-0.118, -0.06, 15.953], [-4.81, -4.592, 15.688], [-2.041, -3.695, 15.825], [0.978, -2.808, 15.81], [-3.754, -7.505, 15.798], [-0.885, -6.592, 15.826], [1.989, -5.593, 15.916], [-2.652, -10.336, 15.945], [0.194, -9.369, 15.783], [3.059, -8.423, 15.933], [-1.932, -13.039, 15.53], [1.036, -12.145, 15.578], [3.997, -11.29, 15.806], [-4.885, 0.035, 14.206], [2.911, -13.094, 14.324], [-3.863, -12.153, 14.333], [-3.908, -2.766, 14.289], [-1.048, -1.837, 14.422], [-7.831, -0.905, 14.306], [-2.888, -5.62, 14.296], [-0.027, -4.668, 14.323], [-6.822, -3.752, 14.242], [-1.881, -8.451, 14.35], [1.021, -7.468, 14.352], [-5.792, -6.551, 14.295], [-0.951, -11.2, 14.29], [2.022, -10.268, 14.236], [-4.777, -9.367, 14.334], [0.971, -12.146, 12.837], [3.884, -11.212, 12.837], [-2.913, -10.278, 12.837], [-2.913, -0.934, 12.837], [0.0, 0.0, 12.837], [-1.942, -13.081, 12.837], [-1.942, -3.737, 12.837], [0.971, -2.803, 12.837], [-5.826, -1.869, 12.837], [-0.971, -6.54, 12.837], [1.942, -5.606, 12.837], [-4.855, -4.672, 12.837], [0.0, -9.343, 12.837], [2.913, -8.409, 12.837], [-3.884, -7.475, 12.837], [1.942, -10.278, 11.341], [-4.855, -9.343, 11.341], [-1.942, -8.409, 11.341], [2.913, -13.081, 11.341], [-3.884, -12.146, 11.341], [-0.971, -11.212, 11.341], [-0.971, -1.869, 11.341], [-7.768, -0.934, 11.341], [-4.855, 0.0, 11.341], [0.0, -4.672, 11.341], [-6.797, -3.737, 11.341], [-3.884, -2.803, 11.341], [0.971, -7.475, 11.341], [-5.826, -6.54, 11.341], [-2.913, -5.606, 11.341], [2.913, -8.409, 9.819], [-3.884, -7.475, 9.819], [-0.971, -6.54, 9.819], [3.884, -11.212, 9.819], [-2.913, -10.278, 9.819], [0.0, -9.343, 9.819], [0.0, 0.0, 9.819], [-1.942, -13.081, 9.819], [0.971, -12.146, 9.819], [0.971, -2.803, 9.819], [-5.826, -1.869, 9.819], [-2.913, -0.934, 9.819], [1.942, -5.606, 9.819], [-4.855, -4.672, 9.819], [-1.942, -3.737, 9.819], [-5.826, -6.54, 8.318], [-2.913, -5.606, 8.318], [0.0, -4.672, 8.318], [-4.855, -9.343, 8.318], [-1.942, -8.409, 8.318], [0.971, -7.475, 8.318], [-3.884, -12.146, 8.318], [-0.971, -11.212, 8.318], [1.942, -10.278, 8.318], [-7.768, -0.934, 8.318], [-4.855, 0.0, 8.318], [2.913, -13.081, 8.318], [-6.797, -3.737, 8.318], [-3.884, -2.803, 8.318], [-0.971, -1.869, 8.318], [-4.855, -4.672, 7.0], [-1.942, -3.737, 7.0], [0.971, -2.803, 7.0], [-3.884, -7.475, 7.0], [-0.971, -6.54, 7.0], [1.942, -5.606, 7.0], [-2.913, -10.278, 7.0], [0.0, -9.343, 7.0], [2.913, -8.409, 7.0], [-1.942, -13.081, 7.0], [0.971, -12.146, 7.0], [3.884, -11.212, 7.0], [-5.826, -1.869, 7.0], [-2.913, -0.934, 7.0], [4.855, -14.015, 7.0]]}, "structure_after_dft": {"cell_A": [[-9.71, 0.0, 0.0], [4.855, -14.015, 0.0], [0.0, 0.0, 28.046]], "symbols": ["Mo", "S", "Se", "Mo", "S", "Se", "Mo", "S", "Se", "Mo", "S", "Se", "Mo", "S", "Se", "Mo", "S", "Se", "Mo", "S", "Se", "Mo", "S", "Se", "Mo", "S", "Se", "Mo", "S", "Se", "Mo", "S", "Se", "Mo", "S", "Se", "Mo", "S", "Se", "Mo", "S", "Se", "Mo", "S", "Se", "V", "V", "V", "V", "V", "V", "V", "V", "V", "V", "V", "V", "V", "V", "V", "V", "V", "V", "V", "V", "V", "V", "V", "V", "V", "V", "V", "V", "V", "V", "V", "V", "V", "V", "V", "V", "V", "V", "V", "V", "V", "V", "V", "V", "V", "V", "V", "V", "V", "V", "V", "V", "V", "V", "V", "V", "V", "V", "V", "V", "V", "V", "V", "V", "V", "V", "V", "V", "V", "V", "V", "V", "V", "V", "V", "V", "V", "V", "V", "V", "V", "V", "V", "V", "V", "V", "V", "V", "V", "V", "V", "V", "V", "V", "V", "V", "V", "V", "V", "V", "V", "V", "V", "V", "V"], "positions_A": [[-9.873, -11.985, 19.335], [-10.184, -10.155, 17.799], [-9.827, -10.015, 20.864], [-11.712, -9.191, 19.298], [-11.865, -7.558, 17.531], [-11.4, -7.209, 20.726], [-13.164, -6.448, 19.141], [-13.052, -4.565, 17.526], [-13.011, -4.462, 20.668], [-14.606, -3.549, 18.986], [-14.479, -1.626, 17.611], [-14.804, -1.809, 20.786], [-6.584, -11.987, 19.366], [-7.523, -10.449, 16.693], [-6.66, -10.085, 20.931], [-8.123, -9.439, 18.988], [-8.728, -7.566, 16.813], [-8.248, -7.352, 20.316], [-10.033, -6.463, 18.713], [-9.865, -4.638, 16.914], [-9.773, -4.588, 20.367], [-11.419, -3.464, 18.92], [-10.975, -1.765, 16.886], [-11.386, -1.807, 20.751], [-13.076, -0.805, 19.261], [-13.047, 1.062, 17.847], [-13.08, 1.034, 21.017], [-3.422, -11.962, 19.407], [-4.58, -9.456, 16.828], [-3.441, -10.128, 21.108], [-4.97, -9.253, 19.316], [-5.677, -6.452, 16.656], [-5.008, -7.322, 20.889], [-6.308, -6.878, 18.846], [-6.822, -3.693, 16.734], [-6.676, -4.712, 20.187], [-8.333, -3.489, 18.666], [-7.823, -0.825, 16.624], [-8.262, -1.869, 20.515], [-9.914, -0.833, 19.002], [-9.858, 1.342, 17.762], [-9.861, 0.902, 20.938], [-6.619, -0.757, 19.021], [-6.661, 1.336, 17.842], [-6.64, 0.948, 20.942], [-5.894, -1.796, 15.644], [-3.165, -0.793, 16.003], [-0.083, 0.034, 15.841], [-4.835, -4.522, 15.736], [-1.992, -3.708, 15.833], [0.874, -2.762, 15.84], [-3.745, -7.444, 15.802], [-0.917, -6.627, 15.798], [1.922, -5.609, 15.917], [-2.583, -10.276, 15.844], [0.222, -9.486, 15.675], [3.08, -8.448, 15.934], [-1.943, -12.977, 15.536], [1.043, -12.235, 15.675], [4.109, -11.35, 15.796], [-4.877, 0.012, 14.288], [2.928, -13.094, 14.296], [-3.864, -12.123, 14.259], [-3.901, -2.779, 14.294], [-1.04, -1.848, 14.33], [-7.823, -0.906, 14.193], [-2.891, -5.615, 14.294], [-0.02, -4.683, 14.339], [-6.835, -3.735, 14.247], [-1.905, -8.437, 14.303], [1.022, -7.489, 14.295], [-5.8, -6.546, 14.254], [-0.931, -11.196, 14.239], [2.054, -10.306, 14.245], [-4.776, -9.357, 14.312], [0.971, -12.146, 12.831], [3.884, -11.212, 12.831], [-2.913, -10.278, 12.831], [-2.913, -0.934, 12.831], [0.0, 0.0, 12.831], [-1.942, -13.081, 12.831], [-1.942, -3.737, 12.831], [0.971, -2.803, 12.831], [-5.826, -1.869, 12.831], [-0.971, -6.54, 12.831], [1.942, -5.606, 12.831], [-4.855, -4.672, 12.831], [0.0, -9.343, 12.831], [2.913, -8.409, 12.831], [-3.884, -7.475, 12.831], [1.942, -10.278, 11.364], [-4.855, -9.343, 11.364], [-1.942, -8.409, 11.364], [2.913, -13.081, 11.364], [-3.884, -12.146, 11.364], [-0.971, -11.212, 11.364], [-0.971, -1.869, 11.364], [-7.768, -0.934, 11.364], [-4.855, 0.0, 11.364], [0.0, -4.672, 11.364], [-6.797, -3.737, 11.364], [-3.884, -2.803, 11.364], [0.971, -7.475, 11.364], [-5.826, -6.54, 11.364], [-2.913, -5.606, 11.364], [2.913, -8.409, 9.863], [-3.884, -7.475, 9.863], [-0.971, -6.54, 9.863], [3.884, -11.212, 9.863], [-2.913, -10.278, 9.863], [0.0, -9.343, 9.863], [0.0, 0.0, 9.863], [-1.942, -13.081, 9.863], [0.971, -12.146, 9.863], [0.971, -2.803, 9.863], [-5.826, -1.869, 9.863], [-2.913, -0.934, 9.863], [1.942, -5.606, 9.863], [-4.855, -4.672, 9.863], [-1.942, -3.737, 9.863], [-5.826, -6.54, 8.384], [-2.913, -5.606, 8.384], [0.0, -4.672, 8.384], [-4.855, -9.343, 8.384], [-1.942, -8.409, 8.384], [0.971, -7.475, 8.384], [-3.884, -12.146, 8.384], [-0.971, -11.212, 8.384], [1.942, -10.278, 8.384], [-7.768, -0.934, 8.384], [-4.855, 0.0, 8.384], [2.913, -13.081, 8.384], [-6.797, -3.737, 8.384], [-3.884, -2.803, 8.384], [-0.971, -1.869, 8.384], [-4.855, -4.672, 7.113], [-1.942, -3.737, 7.113], [0.971, -2.803, 7.113], [-3.884, -7.475, 7.113], [-0.971, -6.54, 7.113], [1.942, -5.606, 7.113], [-2.913, -10.278, 7.113], [0.0, -9.343, 7.113], [2.913, -8.409, 7.113], [-1.942, -13.081, 7.113], [0.971, -12.146, 7.113], [3.884, -11.212, 7.113], [-5.826, -1.869, 7.113], [-2.913, -0.934, 7.113], [4.855, -14.015, 7.113]]}}], "notes_on_the_results": {"notes": ["in the first cell, the atoms of the sheet's lowest plane lie from 0.86 to 2.15 Å over the contact's top plane, and the barriers are means over places that differ by up to 0.85 eV", "in the second cell, the atoms of the sheet's lowest plane lie from 0.83 to 2.06 Å over the contact's top plane, and the barriers are means over places that differ by up to 0.65 eV", "the sheet is polar, so its ionisation energy and affinity are those of the side that faces the contact; on the free sheet's far side the vacuum level differs from that side's by −0.74 eV, in r²SCAN", "a bond in the sheet has changed by over 10%, so the barriers only say where the free sheet's edges would lie"]}, "run_times": ["starting structure from the learned potential PET-MAD, 2 runs (135 to 150 atoms): 131 to 143 s each on 16 vCPUs (Intel Xeon).", "r²SCAN+rVV10 relaxation in our DFT code, 3 runs (135 to 150 atoms): 1,276 to 4,848 s each on 60 vCPUs (Intel Xeon).", "r²SCAN+rVV10 single point in our DFT code, 2 runs (135 to 150 atoms): 222 to 279 s each on 60 vCPUs (AMD EPYC, Intel Xeon).", "r²SCAN+rVV10 single points on the whole and its two parts in our DFT code, 2 runs (135 to 150 atoms): 354 to 392 s each on 60 vCPUs (Intel Xeon)."]}